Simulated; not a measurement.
{"formula": "Ag3PSe4", "space_group": "Pmn2_1", "property": "point defect", "of": {"defect": "interstitial Cu"}, "method": {"name": "r²SCAN supercell at one k-point, searched from several starting structures in PBEsol, corrected for its size, and set against HSE06's band edges", "program": "VASP 6.6.1, with our DFT code for the band edges and the permittivity, and pydefect 0.10.1 for the correction", "known_error": "This sort of defect wasn't checked systematically, but donors' levels deeper than 0.1 eV were 0.4 eV from measured ones on average, and anion vacancies' 0.6 eV; formation energies were 0.5 eV off for Schottky and Frenkel pairs, nearly all in halides, and a like calculation of neutral oxygen vacancies was 0.8 eV off."}, "notes": ["Charges from +3 to −1 were calculated, in a supercell of 48 atoms whose images lie 9.9 Å apart. There, at one mean-value k-point, away from Γ, VASP relaxed nine defect structures with PBEsol, and then, with r²SCAN, the best at each charge that the defect held. A relaxation stops, often at its first step in the second functional, once it is predicted to gain under 4 meV more in the first or 8 meV in the second, and that gain is counted. One that runs out of steps may have up to 50 meV left. The size correction (after Kumagai and Oba) uses a static permittivity of 10.7 to 11.8 by axis.", "Each charge's spin was chosen in PBEsol, at a k-point that splits degenerate levels, so a higher one may be the true one. Only its likeliest places were calculated, so a lower one may have been missed. Only the nearest neighbours are listed, so longer bonds may be left out.", "The remaining notes are on the crystal's structure and ground state.", "r²SCAN puts Cu's and Ag's filled d levels too high, so such a compound's gap is typically 0.6 to 1.1 eV too narrow, and can close."], "caution": "Some of these results are doubtful; see the notes after them.", "values": {"stable_charges": null, "transition_levels": null, "formation_energy_with_fermi_level_at_valence_band_top_eV": null, "formation_energy_with_fermi_level_in_mid_gap_eV": null}, "structure": {"cell": {"a": 7.959, "b": 7.343, "c": 6.674}, "sites": [["Ag", "2a", 0, 0.1622, 0], ["Ag", "4b", 0.2045, 0.2793, 0.3778], ["P", "2a", 0, 0.7984, 0.4077], ["Se", "2a", 0, 0.0645, 0.5694], ["Se", "2a", 0, 0.8105, 0.0744], ["Se", "4b", 0.2252, 0.6372, 0.5032]], "relaxed_in": "r²SCAN", "starting_structure": "a calculated one from the Materials Project"}, "ground_state": {"method": "r²SCAN", "program": "our DFT code", "energy_above_hull_meV_per_atom": 2, "magnetic_order": "none"}, "notes_on_the_results": {"notes": ["The band edges are HSE06's, by our DFT code, 1.4 eV apart. Aligned by the mean electrostatic potential, HSE06's valence-band top lies 0.38 eV below r²SCAN's, and its conduction-band bottom 0.21 eV above r²SCAN's, whose gap is 0.82 eV with the supercell's settings. Unless it is said below, a deep level stays put while those edges move, so its depth changes by that edge's shift.", "The defect's levels aren't settled, since at a charge of −1 the whole cell rearranged. Started from the same rearrangement, the perfect supercell gains nothing that matters in PBEsol, so the rearrangement is the defect's own, and reaches too far for this cell.", "The study goes on without counting those runs of the defect, so none of the numbers below is settled. As the Fermi level rises through the gap, the defect's charge goes from +1 to 0. (+1/0) lies 1.04 eV above the valence-band top and 0.36 eV below the conduction-band bottom. A missing state could only deepen the donor level.", "At a charge of +1, it has 3 Se at 2.36 to 2.43 Å and 2 Ag at 2.57 to 2.82 Å, and one Ag atom has moved 0.9 Å away from it. At a charge of 0, with one unpaired electron and 62% of the atoms' spin on two Se and one P, it has 3 Se at 2.34 Å and 1 Ag at 2.76 Å, and one Ag atom has moved 1.7 Å away from it.", "Formation energy, not settled: 0.97 eV with the Fermi level in mid-gap (0.26 eV at the valence-band top and 1.30 eV at the conduction-band bottom), under the conditions of growth that favour the defect most, with a chemical potential, counted from the element at 0 K, of −0.40 eV for Cu, in equilibrium with solid Ag₂PSe₃ from the Materials Project, solid Ag₇PSe₆ from the Materials Project and solid CuSe from our own calculations. These energies put the crystal 2 meV per atom above its competing phases of other formulas, which is within the functional's error, so it is taken as level with them, which narrows the chemical potentials' range or fixes them.", "At a charge of 0 the defect can capture a hole from the valence-band top, which frees 1.04 eV. Its luminescence isn't settled, since its levels aren't, so these numbers are only for information. The atoms then move, by 17.5 amu^½ Å in mass-weighted distance, and give 0.48 eV to phonons, so the emission peaks at 0.56 eV. Of that relaxation, 0.03 eV is the correction for the cell's size, mostly for the ions' polarisation beyond it. The motion and its forces are only those within the cell. By the forces that set off that motion, the phonons' mean energy is 13 meV, and so the Huang–Rhys factor is 38. That makes the band 0.18 eV wide at half its height in the cold, and 0.38 eV at 300 K. The two states' parabolas cross 0.16 eV up, which is the classical barrier to capture without light. Any error in HSE06's gap passes into these energies.", "At a charge of −1 at least one starting structure didn't settle, or rearranged the whole cell, and is left out. Where Cu has a partly filled d or f shell, its levels are less sure, since r²SCAN misplaces such a shell.", "These further numbers aren't settled. Another state at a charge of −1 isn't counted, since the whole cell rearranged. If it is counted, then by r²SCAN's own states, at +1, 0 and −1, (+1/−1) lies 0.39 eV below the conduction-band bottom. At a charge of 0 the search for a trapped electron found one that is bound by 0.37 eV, but only 21% of it lies on its leading atom. The distortion that traps the electron costs 0.44 eV, so that its light would peak at 0.59 eV.", "The remaining notes are on the crystal's structure and ground state.", "The crystal's relaxation moved far from the starting structure."]}, "run_times": {"this_property": ["Our DFT code, r²SCAN single point (16 atoms, 36 k-points): 24 s on 4 vCPUs (AMD EPYC).", "Our DFT code, HSE06 single point with band energies (16 atoms, 54 k-points, bands at 1 k-point): 6.0 min on 16 vCPUs (Intel Xeon).", "Our DFT code, r²SCAN single point with band energies (16 atoms, 54 k-points, bands at 4 k-points): 28 s on 4 vCPUs (AMD EPYC).", "Our DFT code, r²SCAN DFPT Γ-point phonons, permittivity and Born charges with their ground state (16 atoms, 72 k-points, 252-point k-mesh for the density and further k-points of its own for the field's response): 6.7 min on 16 vCPUs (Intel Xeon).", "pydefect, finite-size charge corrections, 15 runs: 2 to 4 s each on 4 vCPUs, summing to 33 s.", "Its runs, timed or not, include those on the perfect crystal, and any on an element, but not those behind its hull of competing phases."]}}